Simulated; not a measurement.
{"formula": "La2Rh5Cu2In", "space_group": "P4/mbm", "property": "Bader charges", "method": {"name": "r²SCAN, with Bader's analysis of the density", "program": "our DFT code", "known_error": "In our tests on over 100 crystals, our DFT code's and VASP's mean charges of an element differed by 0.01 e in the median, and by about 0.3 e at most, in perchlorates, where our DFT code's match a calculation with all the electrons."}, "notes": ["Sites are numbered by element in the order of the structure's list, and are given only where an element's atoms differ by 0.05 e or more.", "A Bader charge is not an oxidation state: in a salt it's usually smaller, and in an alloy it also counts how the atoms share the space.", "Our own script averages the atoms' charges, and gives any maximum of the density on a bond between two like atoms of a non-metal or metalloid to those atoms.", "Electrons between the atoms, as in an electride, count as an atom's unless the density has a maximum there."], "structure": {"cell": {"a": 9.485, "c": 3.864}, "sites": [["La", "4g", 0.1777, 0.6777, 0], ["Rh", "2c", 0, 0.5, 0.5], ["Rh", "8j", 0.0685, 0.2105, 0.5], ["Cu", "4g", 0.3811, 0.8811, 0], ["In", "2a", 0, 0, 0]], "relaxed_in": "r²SCAN", "starting_structure": "a calculated one from the Alexandria database"}, "values": {"mean_charges_e": {"La": 1.47, "Rh": -0.64, "Cu": -0.09, "In": 0.43}, "charges_of_unlike_sites_e": {"Rh1": -0.59, "Rh2": -0.65}, "mean_basin_volumes_Å3": {"La": 19.0, "Rh": 18.9, "Cu": 11.8, "In": 17.9}}, "ground_state": {"method": "r²SCAN", "program": "our DFT code", "energy_above_hull_meV_per_atom": 66, "magnetic_order": "none"}, "run_times": {"this_property": ["Our DFT code, r²SCAN single point with Bader charges (20 atoms, 252 k-points): 47 s on 16 vCPUs (Intel Xeon)."]}}